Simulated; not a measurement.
{"series": "GaN with n Sr on cation sites and n Hf on cation sites, in a cell of 48 formula units, stress-free", "what_changes": "the number n", "about": "These values are gathered from the members' own records, and the series may have further members that aren't given here. A pair of members is compared in the methods that have both. The methods disagree on it if two put it in opposite orders, each by more than any stated margin, and it's otherwise too close to tell if one is within that margin. Signs are counted likewise. A percentage is null where the mean size is within the margin. Agreement between methods doesn't show that they're right.", "quantities": [{"quantity": "the rock salt phase's energy over the wurtzite phase's, in meV per formula unit", "methods_and_checks": ["DFT, from structures that the learned potential PET-MAD proposed. Each semilocal functional has its own relaxations, and any other method is a single point on those of r²SCAN+rVV10. Rock salt's cations are always quasi-random. The nearest checks against measurements follow, for r²SCAN+rVV10. The dopant's share past which rock salt is lower than wurtzite, against where it first appears in films: 33% off on 4 values (mark 25%). This missed our marks. It's 49% against 35 to 40% in AlScN, 37% against 58% in ZnMgO, and 19% against 30% in AlCrN."], "members": [{"member": "n = 0 (Ga48N48)", "r²SCAN+rVV10": 891.3, "r²SCAN": 947.1, "PBEsol": 860.5, "LDA": 880.6, "HSE06": 955.1, "RPA@r²SCAN": 882.7}, {"member": "n = 2 (Ga44Sr2Hf2N48)", "r²SCAN+rVV10": 763.0, "r²SCAN": 817.0, "PBEsol": 724.3, "LDA": 739.5, "HSE06": 826.9}, {"member": "n = 4 (Ga40Sr4Hf4N48)", "note": "No value, as the rock salt phase distorted past our own limit of 0.40 Å rms."}, {"member": "n = 6 (Ga36Sr6Hf6N48)", "note": "No value, as the rock salt phase distorted past our own limit of 0.40 Å rms."}, {"member": "n = 8 (Ga32Sr8Hf8N48)", "note": "No value, as the wurtzite phase had 1 of its 24 columns turn over."}, {"member": "n = 12 (Ga24Sr12Hf12N48)", "note": "No value, as the rock salt phase distorted past our own limit of 0.40 Å rms."}], "agreement": {"margin": 2.0, "all methods": {"on_each_member's_sign": {"agree": 2, "disagree": 0}, "on_each_pair's_order": {"agree": 1, "disagree": 0}}, "r²SCAN against r²SCAN+rVV10": {"on_each_member's_sign": {"agree": 2, "disagree": 0}, "on_each_pair's_order": {"agree": 1, "disagree": 0}, "mean_difference": 54.9, "mean_absolute_difference_as_percent_of_the_mean_size": 6.6, "mean_absolute_difference_in_changes_between_members_as_percent_of_their_mean_size": 1.4}, "PBEsol against r²SCAN+rVV10": {"on_each_member's_sign": {"agree": 2, "disagree": 0}, "on_each_pair's_order": {"agree": 1, "disagree": 0}, "mean_difference": -34.8, "mean_absolute_difference_as_percent_of_the_mean_size": 4.2, "mean_absolute_difference_in_changes_between_members_as_percent_of_their_mean_size": 6.2}, "LDA against r²SCAN+rVV10": {"on_each_member's_sign": {"agree": 2, "disagree": 0}, "on_each_pair's_order": {"agree": 1, "disagree": 0}, "mean_difference": -17.1, "mean_absolute_difference_as_percent_of_the_mean_size": 2.1, "mean_absolute_difference_in_changes_between_members_as_percent_of_their_mean_size": 10.0}, "HSE06 against r²SCAN+rVV10": {"on_each_member's_sign": {"agree": 2, "disagree": 0}, "on_each_pair's_order": {"agree": 1, "disagree": 0}, "mean_difference": 63.9, "mean_absolute_difference_as_percent_of_the_mean_size": 7.7, "mean_absolute_difference_in_changes_between_members_as_percent_of_their_mean_size": 0.1}}}, {"quantity": "the wurtzite phase's gap, in eV", "methods_and_checks": ["DFT, from structures that the learned potential PET-MAD proposed. Each semilocal functional has its own relaxations, and any other method is a single point on those of r²SCAN+rVV10. The gap counts a defect's level. The nearest checks against measurements follow. The HSE06 gap, against AlScN, AlBN, AlYN and ZnMgO films: 12% off on 13 values (mark 10%); the changes are 39% off; 7 of 8 go the right way. This missed our marks."], "members": [{"member": "n = 0 (Ga48N48)", "r²SCAN+rVV10": 2.37, "r²SCAN": 2.36, "PBEsol": 1.89, "LDA": 2.13, "HSE06": 3.26, "G₀W₀@r²SCAN": 3.6}, {"member": "n = 2 (Ga44Sr2Hf2N48)", "r²SCAN+rVV10": 1.97, "r²SCAN": 1.97, "PBEsol": 1.51, "LDA": 1.72, "HSE06": 2.9}, {"member": "n = 4 (Ga40Sr4Hf4N48)", "r²SCAN+rVV10": 1.75, "r²SCAN": 1.75, "PBEsol": 1.33, "LDA": 1.51, "HSE06": 2.64}, {"member": "n = 6 (Ga36Sr6Hf6N48)", "r²SCAN+rVV10": 1.16, "r²SCAN": 1.17, "PBEsol": 0.81, "LDA": 0.97, "HSE06": 1.97}, {"member": "n = 8 (Ga32Sr8Hf8N48)", "note": "No value, as the wurtzite phase had 1 of its 24 columns turn over."}, {"member": "n = 12 (Ga24Sr12Hf12N48)", "r²SCAN+rVV10": 1.31, "r²SCAN": 1.32, "PBEsol": 0.95, "LDA": 1.07, "HSE06": 2.05}], "agreement": {"margin": 0.03, "all methods": {"on_each_member's_sign": {"agree": 5, "disagree": 0}, "on_each_pair's_order": {"agree": 10, "disagree": 0}}, "r²SCAN against r²SCAN+rVV10": {"on_each_member's_sign": {"agree": 5, "disagree": 0}, "on_each_pair's_order": {"agree": 10, "disagree": 0}, "mean_difference": 0.002, "mean_absolute_difference_as_percent_of_the_mean_size": 0.4, "mean_absolute_difference_in_changes_between_members_as_percent_of_their_mean_size": 1.6}, "PBEsol against r²SCAN+rVV10": {"on_each_member's_sign": {"agree": 5, "disagree": 0}, "on_each_pair's_order": {"agree": 10, "disagree": 0}, "mean_difference": -0.414, "mean_absolute_difference_as_percent_of_the_mean_size": 24.2, "mean_absolute_difference_in_changes_between_members_as_percent_of_their_mean_size": 11.7}, "LDA against r²SCAN+rVV10": {"on_each_member's_sign": {"agree": 5, "disagree": 0}, "on_each_pair's_order": {"agree": 10, "disagree": 0}, "mean_difference": -0.232, "mean_absolute_difference_as_percent_of_the_mean_size": 13.6, "mean_absolute_difference_in_changes_between_members_as_percent_of_their_mean_size": 3.9}, "HSE06 against r²SCAN+rVV10": {"on_each_member's_sign": {"agree": 5, "disagree": 0}, "on_each_pair's_order": {"agree": 10, "disagree": 0}, "mean_difference": 0.852, "mean_absolute_difference_as_percent_of_the_mean_size": 49.8, "mean_absolute_difference_in_changes_between_members_as_percent_of_their_mean_size": 14.9}}}, {"quantity": "the barrier to uniform reversal by the layered hexagonal structure, in meV per formula unit", "methods_and_checks": ["DFT, from structures that the learned potential PET-MAD proposed. Each semilocal functional has its own relaxations, and any other method is a single point on those of r²SCAN+rVV10. A barrier is its top over the starting state, so it leaves out the larger climb from any lower structure on the way. Barriers have no measured values. The nearest checks against measurements follow, for r²SCAN+rVV10. The steepest slope of a uniform reversal's energy against its polarisation, in stress-free cells, against alloy films' coercive fields: 4.0 times as large on 9 values (mark 50%). This missed our marks. In clamped AlScN it's 6 times. Films switch by nuclei and moving walls. That slope's relative changes, against those of coercive fields: the changes are 39% off; 12 of 14 go the right way. This met our marks."], "members": [{"member": "n = 0 (Ga48N48)", "r²SCAN+rVV10": 490.2, "r²SCAN": 495.4, "PBEsol": 468.1, "LDA": 487.0, "HSE06": 489.7, "RPA@r²SCAN": 488.3}, {"member": "n = 2 (Ga44Sr2Hf2N48)", "r²SCAN+rVV10": 430.0, "r²SCAN": 436.0, "PBEsol": 405.2, "LDA": 420.7, "HSE06": 431.5}, {"member": "n = 4 (Ga40Sr4Hf4N48)", "r²SCAN+rVV10": 384.1, "r²SCAN": 390.6, "PBEsol": 355.4, "LDA": 368.2, "HSE06": 387.2}, {"member": "n = 6 (Ga36Sr6Hf6N48)", "r²SCAN+rVV10": 327.8, "r²SCAN": 335.1, "PBEsol": 302.8, "LDA": 312.1, "HSE06": 332.1}, {"member": "n = 8 (Ga32Sr8Hf8N48)", "note": "No value, as the wurtzite phase had 1 of its 24 columns turn over."}, {"member": "n = 12 (Ga24Sr12Hf12N48)", "r²SCAN+rVV10": 193.2, "r²SCAN": 200.2, "PBEsol": 173.5, "LDA": 176.1, "HSE06": 195.5}], "agreement": {"margin": 2.0, "all methods": {"on_each_member's_sign": {"agree": 5, "disagree": 0}, "on_each_pair's_order": {"agree": 10, "disagree": 0}}, "r²SCAN against r²SCAN+rVV10": {"on_each_member's_sign": {"agree": 5, "disagree": 0}, "on_each_pair's_order": {"agree": 10, "disagree": 0}, "mean_difference": 6.4, "mean_absolute_difference_as_percent_of_the_mean_size": 1.8, "mean_absolute_difference_in_changes_between_members_as_percent_of_their_mean_size": 0.7}, "PBEsol against r²SCAN+rVV10": {"on_each_member's_sign": {"agree": 5, "disagree": 0}, "on_each_pair's_order": {"agree": 10, "disagree": 0}, "mean_difference": -24.1, "mean_absolute_difference_as_percent_of_the_mean_size": 6.6, "mean_absolute_difference_in_changes_between_members_as_percent_of_their_mean_size": 3.0}, "LDA against r²SCAN+rVV10": {"on_each_member's_sign": {"agree": 5, "disagree": 0}, "on_each_pair's_order": {"agree": 10, "disagree": 0}, "mean_difference": -12.2, "mean_absolute_difference_as_percent_of_the_mean_size": 3.4, "mean_absolute_difference_in_changes_between_members_as_percent_of_their_mean_size": 4.9}, "HSE06 against r²SCAN+rVV10": {"on_each_member's_sign": {"agree": 5, "disagree": 0}, "on_each_pair's_order": {"agree": 10, "disagree": 0}, "mean_difference": 2.14, "mean_absolute_difference_as_percent_of_the_mean_size": 0.6, "mean_absolute_difference_in_changes_between_members_as_percent_of_their_mean_size": 1.6}}}, {"quantity": "the barrier on the lowest free path found, in meV per formula unit", "methods_and_checks": ["DFT, from structures that the learned potential PET-MAD proposed. Each semilocal functional has its own relaxations, and any other method is a single point on those of r²SCAN+rVV10. A barrier is its top over the starting state, so it leaves out the larger climb from any lower structure on the way. On a free path the rows of atoms needn't reverse in step, so its barrier depends on the cell's size. The main method is r²SCAN+rVV10. The other methods have only the saddle that is highest in the main one. Barriers have no measured values. The nearest checks against measurements follow, for r²SCAN+rVV10. The steepest slope of a uniform reversal's energy against its polarisation, in stress-free cells, against alloy films' coercive fields: 4.0 times as large on 9 values (mark 50%). This missed our marks. In clamped AlScN it's 6 times. Films switch by nuclei and moving walls. That slope's relative changes, against those of coercive fields: the changes are 39% off; 12 of 14 go the right way. This met our marks."], "members": [{"member": "n = 0 (Ga48N48)", "r²SCAN+rVV10": 126.2, "r²SCAN": 120.0, "PBEsol": 118.5, "LDA": 126.6, "HSE06": 116.4}, {"member": "n = 2 (Ga44Sr2Hf2N48)", "r²SCAN+rVV10": 103.2, "r²SCAN": 97.7, "PBEsol": 97.0, "LDA": 103.5, "HSE06": 95.0}, {"member": "n = 4 (Ga40Sr4Hf4N48)", "r²SCAN+rVV10": 87.9, "r²SCAN": 84.8, "PBEsol": 81.6, "LDA": 86.2, "HSE06": 83.2}, {"member": "n = 6 (Ga36Sr6Hf6N48)", "r²SCAN+rVV10": 65.9, "r²SCAN": 63.7, "PBEsol": 63.8, "LDA": 66.6, "HSE06": 61.1}, {"member": "n = 8 (Ga32Sr8Hf8N48)", "note": "No value, as the wurtzite phase had 1 of its 24 columns turn over."}, {"member": "n = 12 (Ga24Sr12Hf12N48)", "note": "Its own record lists a doubt. r²SCAN+rVV10 found no saddle near the free path's top, which was only relaxed across PET-MAD's path, and wasn't relaxed in other functionals.", "r²SCAN+rVV10": 37.4, "HSE06": 36.9}], "agreement": {"margin": 2.0, "all methods": {"on_each_member's_sign": {"agree": 5, "disagree": 0}, "on_each_pair's_order": {"agree": 10, "disagree": 0}}, "HSE06 against r²SCAN+rVV10": {"on_each_member's_sign": {"agree": 5, "disagree": 0}, "on_each_pair's_order": {"agree": 10, "disagree": 0}, "mean_difference": -5.6, "mean_absolute_difference_as_percent_of_the_mean_size": 6.7, "mean_absolute_difference_in_changes_between_members_as_percent_of_their_mean_size": 10.3}, "r²SCAN against r²SCAN+rVV10": {"on_each_member's_sign": {"agree": 4, "disagree": 0}, "on_each_pair's_order": {"agree": 6, "disagree": 0}, "mean_difference": -4.25, "mean_absolute_difference_as_percent_of_the_mean_size": 4.4, "mean_absolute_difference_in_changes_between_members_as_percent_of_their_mean_size": 7.3}, "PBEsol against r²SCAN+rVV10": {"on_each_member's_sign": {"agree": 4, "disagree": 0}, "on_each_pair's_order": {"agree": 6, "disagree": 0}, "mean_difference": -5.58, "mean_absolute_difference_as_percent_of_the_mean_size": 5.8, "mean_absolute_difference_in_changes_between_members_as_percent_of_their_mean_size": 8.6}, "LDA against r²SCAN+rVV10": {"on_each_member's_sign": {"agree": 4, "disagree": 0}, "on_each_pair's_order": {"agree": 6, "disagree": 0}, "mean_difference": -0.075, "mean_absolute_difference_as_percent_of_the_mean_size": 0.8, "mean_absolute_difference_in_changes_between_members_as_percent_of_their_mean_size": 3.7}}}, {"quantity": "the polarisation that reverses by the layered hexagonal structure, in μC/cm²", "methods_and_checks": ["DFT, from structures that the learned potential PET-MAD proposed. Each semilocal functional has its own relaxations, and any other method is a single point on those of r²SCAN+rVV10. The nearest checks against measurements follow, for r²SCAN+rVV10. The polarisation, against the remanent one of AlScN, AlBN, AlYN, AlGdN, GaScN and ZnMgO films: 7% off on 15 values (mark 10%); the changes are 37% off; 6 of 6 go the right way. This met our marks."], "members": [{"member": "n = 0 (Ga48N48)", "r²SCAN+rVV10": 134.2, "r²SCAN": 133.5, "PBEsol": 133.7, "LDA": 136.6}, {"member": "n = 2 (Ga44Sr2Hf2N48)", "r²SCAN+rVV10": 128.9, "r²SCAN": 128.3, "PBEsol": 128.6, "LDA": 131.2}, {"member": "n = 4 (Ga40Sr4Hf4N48)", "r²SCAN+rVV10": 123.3, "r²SCAN": 122.7, "PBEsol": 123.0, "LDA": 125.4}, {"member": "n = 6 (Ga36Sr6Hf6N48)", "r²SCAN+rVV10": 118.5, "r²SCAN": 117.9, "PBEsol": 118.3, "LDA": 120.6}, {"member": "n = 8 (Ga32Sr8Hf8N48)", "note": "No value, as the wurtzite phase had 1 of its 24 columns turn over."}, {"member": "n = 12 (Ga24Sr12Hf12N48)", "r²SCAN+rVV10": 99.7, "r²SCAN": 99.7, "PBEsol": 100.2, "LDA": 101.7}], "agreement": {"margin": 0.3, "all methods": {"on_each_member's_sign": {"agree": 5, "disagree": 0}, "on_each_pair's_order": {"agree": 10, "disagree": 0}}, "r²SCAN against r²SCAN+rVV10": {"on_each_member's_sign": {"agree": 5, "disagree": 0}, "on_each_pair's_order": {"agree": 10, "disagree": 0}, "mean_difference": -0.5, "mean_absolute_difference_as_percent_of_the_mean_size": 0.4, "mean_absolute_difference_in_changes_between_members_as_percent_of_their_mean_size": 1.8}, "PBEsol against r²SCAN+rVV10": {"on_each_member's_sign": {"agree": 5, "disagree": 0}, "on_each_pair's_order": {"agree": 10, "disagree": 0}, "mean_difference": -0.16, "mean_absolute_difference_as_percent_of_the_mean_size": 0.3, "mean_absolute_difference_in_changes_between_members_as_percent_of_their_mean_size": 2.6}, "LDA against r²SCAN+rVV10": {"on_each_member's_sign": {"agree": 5, "disagree": 0}, "on_each_pair's_order": {"agree": 10, "disagree": 0}, "mean_difference": 2.18, "mean_absolute_difference_as_percent_of_the_mean_size": 1.8, "mean_absolute_difference_in_changes_between_members_as_percent_of_their_mean_size": 1.3}}}]}